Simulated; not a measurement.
{"formula": "Pd5Au", "space_group": "C2/m", "property": "orbital make-up of the electronic states", "method": {"name": "r²SCAN, with Löwdin's projections of the states", "program": "our DFT code", "known_error": "In our tests on 61 crystals, our DFT code and VASP agreed within 0.05 eV on a centre and 1 point on a share nine times in ten, but another choice of orbitals often changes a share by 10 to 60% of itself, and typically moves a centre by 0.1 eV, or by 0.3 for an early metal's d and 0.7 for a metal's p."}, "notes": ["Our DFT code projects the states on free atoms' orbitals, made orthogonal by Löwdin's method, and our own script averages over energy, so counts and shares are approximate.", "A shell's centre is the mean energy of the middle 80% of its filled states, over all its element's atoms, and its marks are the means around their 10% and 90% points. Its count includes its share of the bonds, so a formally empty shell has one too.", "Energies are from the Fermi level, and states are counted down to −12 eV. A shell may have gaps between its marks, so its centre is a mean and needn't be a level. Weight in a distant band can pull a mark far out, and the centre too.", "Densities of states are of both spins, and are converged to about 5%, except beside narrow peaks and in dips. Those at the Fermi level are averaged over about 0.1 eV, so beside a steep edge they take in its tail.", "The rest of the states lies in shells that aren't named, such as most elements' outer s, or in no orbital, as between the atoms. Most metals' empty p shells aren't projected on, so their neighbours' counts and shares take in part of that weight.", "These states are calculated without spin–orbit coupling, which would split Au 5d."], "caution": "The crystal's structure or ground state is in some doubt; see the notes after the results.", "structure": {"cell": {"a": 4.832, "b": 8.381, "c": 4.83, "beta": 109.33}, "sites": [["Pd", "2a", 0, 0, 0], ["Pd", "4g", 0, 0.3318, 0], ["Pd", "4h", 0, 0.1664, 0.5], ["Au", "2d", 0, 0.5, 0.5]], "relaxed_in": "r²SCAN", "starting_structure": "a calculated one from the Alexandria database"}, "values": {"filled_shells": {"Pd 4d": {"electrons_per_atom": 9.3, "centre_eV": -2.38, "lower_mark_eV": -4.7, "upper_mark_eV": -0.5}, "Au 5d": {"electrons_per_atom": 9.7, "centre_eV": -4.07, "lower_mark_eV": -5.3, "upper_mark_eV": -1.2}}, "states_at_the_fermi_level_per_eV_per_atom": 1.21, "mean_states_per_eV_per_atom_in_ranges_from_the_fermi_level": {"−1.5 to 0 eV": 1.81, "−0.3 to 0 eV": 1.64, "0 to 0.3 eV": 0.96, "0 to 1.5 eV": 0.4}, "shares_at_the_fermi_level_percent": {"Pd 4d": 89, "Au 5d": 5, "the rest": 6}, "states_at_the_fermi_level_per_eV_per_atom_of_its_element": {"Pd 4d": 1.28, "Au 5d": 0.35}}, "ground_state": {"method": "r²SCAN", "program": "our DFT code", "energy_above_hull_meV_per_atom": 7, "magnetic_order": "ferromagnetic"}, "notes_on_the_results": {"notes": ["Within 1.5 eV of the Fermi level the density of states, per eV and atom and averaged over about 0.1 eV, is highest (2.29) at −0.40 eV. Within 1.5 eV of the Fermi level it is lowest (0.23) at +0.90 eV.", "The remaining notes are on the crystal's structure and ground state.", "DFT often gives a metal weak moments that the real one lacks, so this one's may not be real."]}, "run_times": {"this_property": ["Our DFT code, r²SCAN single point with density of states (6 atoms, 648 k-points, 3,840-point k-mesh for the density of states, spin-polarised): 70 s on 16 vCPUs (AMD EPYC)."]}}